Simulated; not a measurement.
{"formula": "MgCuAs", "space_group": "P4/nmm", "property": "surface energy and band edges", "of": {"face": "(1 0 1)", "termination": "Mg, with Cu at 0.60 Å beneath it as cut"}, "method": {"name": "r²SCAN on a slab, with HSE06 for the band edges that are marked so", "program": "dft", "known_error": "In our tests on ten faces, ionisation energies were on average 0.4 eV off in HSE06 and 0.8 in r²SCAN, and up to 1.1 and 1.7 too low (MgO), and seven faces' affinities 0.3 and 0.4 eV off on average, and up to 0.9 and 1.2; the surface energy is untested."}, "notes": ["The band edges given are the crystal's own.", "The surface stress is rough: in our test on one face of a metal, it went from 0.8 to 1.9 N/m with the mesh and the thickness.", "The cut breaks 13.6 Mg–As (2.83 Å) and 6.8 Cu–As (2.54 Å) bonds per nm², besides 20.4 Mg–Cu (2.82 Å) and 6.8 Cu–Cu (2.80 Å) contacts, for the two new faces together.", "The slab is bare and stoichiometric. A learned potential (PET-OMat) chose its cut and starting positions, from which r²SCAN relaxed it, with its middle held. A reconstruction may have been missed.", "The remaining notes are on the crystal's structure and ground state.", "A real form can lie above another if it is made at high pressure or temperature. DFT can also misrank two forms, as r²SCAN puts rutile above anatase, and hcp Co above bcc."], "caution": "Some of these results are doubtful; see the notes after them.", "structure": {"origin_choice": 2, "cell": {"a": 3.961, "c": 6.266}, "sites": [["Mg", "2c", 0.25, 0.25, 0.3209], ["Cu", "2a", 0.75, 0.25, 0], ["As", "2c", 0.25, 0.25, 0.7466]], "relaxed_in": "r²SCAN", "starting_structure": "a calculated one from the Materials Project", "slab": {"atoms": 42, "thickness_A": 23.4, "surface_cell": {"a": 3.96, "b": 7.41, "gamma": 90.0}}}, "values": {"surface_energy_J_per_m2": 0.85, "ionisation_energy_eV": 2.82, "electron_affinity_eV": 2.7, "ionisation_energy_hse06_eV": 2.94, "electron_affinity_hse06_eV": 2.71, "work_function_eV": 2.72, "gap_at_face_eV": 0.0, "tensile_surface_stress_averaged_over_directions_N_per_m": -0.4, "outer_atoms_move_out_from_slab_middle_A": {"Mg": -0.41}}, "ground_state": {"method": "r²SCAN", "program": "dft", "energy_above_hull_meV_per_atom": 22, "magnetic_order": "none"}, "notes_on_the_results": {"notes": ["The face has states of its own at the Fermi level. Moments or a larger reconstruction could open a gap and lower the energy.", "HSE06 was run on a mesh that is coarse for a slab with no gap, so its band edges are less sure.", "The remaining notes are on the crystal's structure and ground state.", "Another structure of this formula, in space group Pnma, lies 7 meV per atom below the crystal.", "In r²SCAN, a gap as narrow as this crystal's is often half the real one, or less."]}, "run_times": {"this_property": ["The learned potential PET-OMat, first guess at the structure, which DFT may not use (6 atoms): 7 s on 4 vCPUs (AMD EPYC).", "The learned potential PET-OMat, screening and relaxations of candidate slabs, 3 runs (at most 128 atoms): from 38 s (1 face) to 2.4 min (12 faces) on 16 vCPUs (AMD EPYC), summing to 3.8 min.", "r²SCAN relaxation in a fixed cell (12 atoms, 36 k-points, cell with vacuum, 4 steps): 13 s on 4 vCPUs (AMD EPYC).", "r²SCAN relaxation in a fixed cell, 10 runs (cell with vacuum): from 8 s (18 atoms, 36 k-points, 3 steps) to 1.9 min (72 atoms, 30 k-points, 4 steps) on 16 vCPUs (AMD EPYC), summing to 7.6 min.", "r²SCAN single point, 7 runs: from 7 s (6 atoms, 384 k-points) to 49 s (6 atoms, 2,240 k-points) on 4 vCPUs (AMD EPYC), summing to 2.5 min.", "r²SCAN single point, 9 runs: from 15 s (30 atoms, 18 k-points, cell with vacuum) to 2.8 min (72 atoms, 70 k-points, cell with vacuum) on 16 vCPUs (AMD EPYC), summing to 8.7 min.", "r²SCAN single point with band energies (18 atoms, 64 k-points, bands at 23 k-points, cell with vacuum): 12 s on 16 vCPUs (AMD EPYC).", "r²SCAN single point with band energies, 2 runs (6 atoms, bands at 1 k-point): 6 s (245 k-points) and 6 s (216 k-points) on 4 vCPUs (AMD EPYC).", "HSE06 single point with band energies, 2 runs (6 atoms, 245 k-points, bands at 5 k-points): 17 to 19 s each on 16 vCPUs (AMD EPYC).", "HSE06 single point, 4 runs (cell with vacuum): from 15 s (12 atoms, 25 k-points) to 7.0 min (48 atoms, 12 k-points) on 16 vCPUs (AMD EPYC), summing to 12 min.", "Together these used 8.9 vCPU-hours.", "These runs were for 4 cuts of its faces together."]}}